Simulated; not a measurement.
{"formula": "ThOTe", "space_group": "P4/nmm", "property": "relaxed structure and ground state", "method": {"name": "HSEsol", "program": "dft", "in_general": "The crystal is relaxed with density functional theory in a plane-wave PAW code, using HSEsol, a hybrid of PBEsol with a quarter of exact exchange at short range, with spin. DFT starts from a learned potential's guess (PET-MAD or PET-OMat) where that lies near the starting structure, and from the starting structure too where the guess goes far. A few collinear magnetic orders are tried wherever a moment survives, and the relaxation keeps the starting symmetry unless such an order lowers it. All this is at 0 K, for perfectly ordered crystals, without zero-point energy, spin–orbit coupling, a Hubbard U or long-range dispersion forces. Here r²SCAN relaxes each crystal first and searches its magnetic orders. HSEsol then relaxes it again on a coarser k-mesh, and its energy is corrected to the usual mesh by the change that r²SCAN shows between the two. In HSE06, where we tested it, that leaves an error of about 2 meV per atom in an insulator, and up to 20 in a metal. Where both functionals give a crystal no moments and a gap of over 0.15 eV, and r²SCAN shows that the coarser mesh displaces its structure, that is corrected in the same way.", "caveats": ["Spin–orbit coupling, which is left out, may narrow this gap. In our tests on 257 tellurides, pooled over methods from PBE and r²SCAN to hybrids and G₀W₀, it took 0.2 eV off the gap in the median, and up to 0.6.", "HSEsol keeps HSE06's screening length, which HSE06's authors chose partly by its agreement with 13 solids' measured band gaps, and this crystal may have been among them."]}, "notes": ["Thorium has no stable isotope, so this crystal is radioactive."], "structure": {"origin_choice": 2, "cell": {"a": 4.099, "c": 7.496}, "sites": [["Th", "2c", 0.25, 0.25, 0.1692], ["O", "2a", 0.75, 0.25, 0], ["Te", "2c", 0.25, 0.25, 0.6341]], "relaxed_in": "HSEsol", "starting_structure": "a measured one from the Crystallography Open Database", "before_relaxation": {"space_group": "P4/nmm", "origin_choice": 2, "cell": {"a": 4.128, "c": 7.558}, "sites": [["Th", "2c", 0.25, 0.25, 0.1708], ["O", "2a", 0.75, 0.25, 0], ["Te", "2c", 0.25, 0.25, 0.6348]]}}, "values": {"volume_Å3_per_atom": 20.99, "density_g_per_cm3": 9.91, "formation_energy_eV_per_atom": -2.874, "band_gap_eV": 0.64, "least_direct_gap_eV": 0.64, "magnetic_order": "none"}, "measured": ["Measured at an unlisted temperature: a = 4.128 Å and c = 7.558 Å (Beck and Dausch, Zeitschrift für anorganische und allgemeine Chemie 571, 162, 1989; COD 1539644). The relaxed volume is 2.2% smaller. In the measured cell, the relaxed fractional coordinates put every atom within 0.02 Å of its measured place."], "notes_on_the_results": {"notes": ["Relaxed ThOTe: space group P4/nmm, 6 atoms in the primitive cell, 20.99 Å³ per atom, 9.91 g/cm³", "Neighbours: Th has 4 O at 2.41 Å and 5 Te (4 at 3.25 and 1 at 3.49 Å) [1 more Te at 4.01 Å]. O has 4 Th at 2.41 Å. Te has 5 Th (4 at 3.25 and 1 at 3.49 Å). The shortest Th–Th distance is 3.85 Å.", "DFT ends in this structure both from the starting structure and from a learned potential's guess. Those two relaxations were in r²SCAN, from whose result HSEsol went on.", "Formation energy: −2.874 eV per atom, from fcc Th (space group Fm-3m), O₂ molecules and trigonal Te (space group P3_121).", "Magnetism: no moments.", "r²SCAN had relaxed the crystal to 24.40 Å³ per atom.", "Band gap (HSEsol): 0.64 eV, direct, at Γ. Spin–orbit coupling, which is left out, may narrow this gap. In our tests on 257 tellurides, pooled over methods from PBE and r²SCAN to hybrids and G₀W₀, it took 0.2 eV off the gap in the median, and up to 0.6. On this structure r²SCAN's gap is 0.44 eV, and direct."]}, "run_times": {"this_calculation": ["r²SCAN single point, 7 runs (6 atoms): from 4 s (75 k-points) to 7 s (512 k-points) on 4 vCPUs (AMD EPYC), summing to 39 s.", "r²SCAN relaxation, 5 runs (6 atoms): from 8 s (128 k-points, 2 steps) to 15 s (294 k-points, 3 steps) on 4 vCPUs, summing to 57 s.", "HSEsol relaxation, 4 runs (6 atoms): from 22 s (75 k-points, 2 steps) to 5.9 min (75 k-points, 14 steps) on 16 vCPUs, summing to 9.2 min.", "r²SCAN single point with band energies, 2 runs (6 atoms, 192 k-points): 4 s (bands at 3 k-points) and 7 s (bands at 108 k-points) on 4 vCPUs (AMD EPYC).", "HSEsol single point with band energies (6 atoms, 128 k-points, bands at 1 k-point): 22 s on 16 vCPUs (AMD EPYC).", "Together these used 2.7 vCPU-hours."]}}